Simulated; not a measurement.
{"formula": "Fe2GeS4", "space_group": "Pnma", "property": "electric field gradients and quadrupole couplings", "method": {"name": "r²SCAN", "program": "dft", "known_error": "In our tests on 74 crystals, none a known magnet or with a U, 83 quadrupole couplings lay typically 10% from the measured ones, but small ones can be far off, and in four salts with nearly degenerate d orbitals Fe's Mössbauer splittings were mostly 1.6 to 3 times too large."}, "notes": ["The gradients are for atoms at rest. Vzz is the tensor's principal value of largest size. A coupling is the size of eQVzz/h, for the isotope's tabulated quadrupole moment Q (Stone, IAEA, INDC(NDS)-0833, 2021). A site's number counts its element's sites in the structure's order.", "The gradients are those of the magnetic state, whose order, uneven filling of the orbitals or slight distortion can give a site a gradient or an asymmetry that the structure's symmetry forbids. Where it makes a site's atoms differ, the largest is given. An NQR line leaves out the hyperfine field of that order, which would split it.", "The remaining notes are on the crystal's structure and ground state.", "A real form can lie above another if it is made at high pressure or temperature. DFT can also misrank two forms, as r²SCAN puts rutile above anatase, and hcp Co above bcc.", "r²SCAN's large moments can open a gap in a chalcogenide or pnictide of Fe, Co or Ni that is really a metal, as FeSe is, though a real gap may also be over twice as wide.", "r²SCAN can choose the wrong magnetic order, or give one to a crystal that really has none."], "caution": "The crystal's structure or ground state is in some doubt; see the notes after the results.", "values": {"sites": {"Fe1": {"Vzz_1e21_V_per_m2": 13.9, "asymmetry": 0.77}, "Fe2": {"Vzz_1e21_V_per_m2": -14.9, "asymmetry": 0.48}, "Ge": {"Vzz_1e21_V_per_m2": 1.0, "asymmetry": 0.6, "isotope": "73Ge", "quadrupole_coupling_size_MHz": 4.75, "highest_NQR_line_MHz": 0.768}, "S1": {"Vzz_1e21_V_per_m2": 11.1, "asymmetry": 0.38, "Vzz_axis": "towards a neighbouring Ge", "isotope": "33S", "quadrupole_coupling_size_MHz": 18.6, "highest_NQR_line_MHz": 9.52}, "S2": {"Vzz_1e21_V_per_m2": 13.7, "asymmetry": 0.07, "Vzz_axis": "along c (towards a neighbouring Ge)", "isotope": "33S", "quadrupole_coupling_size_MHz": 22.9, "highest_NQR_line_MHz": 11.5}, "S3": {"Vzz_1e21_V_per_m2": 11.1, "asymmetry": 0.31, "Vzz_axis": "towards a neighbouring Ge", "isotope": "33S", "quadrupole_coupling_size_MHz": 18.7, "highest_NQR_line_MHz": 9.49}}}, "structure": {"cell": {"a": 12.36, "b": 7.164, "c": 5.915}, "sites": [["Fe", "4a", 0, 0, 0], ["Fe", "4c", 0.2274, 0.25, 0.4912], ["Ge", "4c", 0.4119, 0.25, 0.9199], ["S", "4c", 0.0756, 0.25, 0.7444], ["S", "4c", 0.4072, 0.25, 0.2948], ["S", "8d", 0.1664, 0.5061, 0.2498]], "relaxed_in": "r²SCAN", "starting_structure": "a measured one from the Crystallography Open Database"}, "ground_state": {"method": "r²SCAN", "program": "dft", "energy_above_hull_meV_per_atom": 42, "magnetic_order": "antiferromagnetic"}, "notes_on_the_results": {"notes": ["By Löwdin's projections, S1's p orbital along the axis of Vzz holds 1.36 electrons, and the two across it 1.70 each on average; S2's p orbital along the axis of Vzz holds 1.34 electrons, and the two across it 1.72 each on average; S3's p orbital along the axis of Vzz holds 1.35 electrons, and the two across it 1.71 each on average. These counts move charge from anions to cations, so they compare only between sites with like neighbours, and to about 0.03 electron. In our tests such counts followed large changes of a gradient, but not always those of about 10%.", "The remaining notes are on the crystal's structure and ground state.", "The crystal lies 42 meV per atom above another structure of this formula, one from our own calculations in space group P-42m."]}, "run_times": {"this_property": ["r²SCAN single point with electric field gradients (28 atoms, 80 k-points, spin-polarised): 2.1 min on 16 vCPUs (AMD EPYC).", "r²SCAN single point (28 atoms, 80 k-points, spin-polarised): 2.0 min on 16 vCPUs (AMD EPYC).", "Together these used 66 vCPU-minutes."]}}